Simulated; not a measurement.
{"formula": "SrCa2Mg2Ga2", "space_group": "R-3m", "property": "relaxed structure and formation energy", "method": {"name": "r²SCAN", "program": "dft", "known_error": "On alloys and other crystals with few anions or none in our tests, it missed measured formation enthalpies by 0.05 eV per atom and volumes by 1.5% on average. Its competing phases and elements may have used any of our builds. Put on one zero, their energies agreed within 0.13 meV per atom in nine of ten, but about one magnetic run in fifty ended in another state."}, "notes": ["A learned potential took the relaxation's first steps, and DFT finished it. No distortion of lower symmetry was looked for, except any that an order of spins or orbitals brings, so the crystal may be unstable against one.", "The hull is built from a list of measured and predicted phases of these elements, in the same method. Most of those were relaxed by a learned potential and then loosely by DFT, which in a few left the potential's cell as it was.", "The states at the Fermi level are averaged over about 0.1 eV.", "The formation energy is relative to fcc Sr (ferromagnetic in r²SCAN, unlike the real metal; the moments lower that metal by about 8 meV per Sr atom), fcc Ca, hcp Mg and α-Ga.", "Our list of phases has no other structure of this formula, so none was compared."], "values": {"formation_energy_eV_per_atom": -0.313, "energy_above_hull_meV_per_atom": 46, "cohesive_energy_eV_per_atom": 2.46, "band_gap_eV": 0.0, "states_at_fermi_level_per_eV_per_atom": 0.32, "unenhanced_sommerfeld_coefficient_mJ_per_K2_per_mol_of_atoms": 0.75, "density_g_per_cm3": 2.97, "volume_Å3_per_atom": 28.39, "magnetic_order": "none", "dimensions_of_bonding": 3, "is_polar": false, "nearest_neighbours_Å": {"Mg–Ga": 2.82, "Ca–Ga": 3.13, "Sr–Mg": 3.58}, "neighbours": {"Sr": "6 Mg at 3.58 Å, 6 Ga at 3.71 Å and 2 Ca at 3.79 Å", "Ca": "4 Ga (3 at 3.13 and 1 at 3.45 Å), 3 Mg at 3.23 Å, 3 Ca at 3.50 Å and 1 Sr at 3.79 Å", "Mg": "3 Ga at 2.82 Å, 3 Ca at 3.23 Å and 3 Sr at 3.58 Å", "Ga": "3 Mg at 2.82 Å, 4 Ca (3 at 3.13 and 1 at 3.45 Å) and 3 Sr at 3.71 Å"}, "lowest_mixture_of_other_formulas": [{"formula": "Ca8Ga7", "space_group": "P2_13", "share_of_atoms": 0.476, "formation_energy_eV_per_atom": -0.519, "structure_is_by_analogy": true}, {"formula": "SrMg2", "space_group": "P6_3/mmc", "share_of_atoms": 0.238, "formation_energy_eV_per_atom": -0.111, "structure_is_from": "the Materials Project"}, {"formula": "SrMgGa", "space_group": "P4/nmm", "share_of_atoms": 0.191, "formation_energy_eV_per_atom": -0.382, "structure_is_from": "Alexandria"}, {"formula": "CaMg2", "space_group": "P6_3/mmc", "share_of_atoms": 0.095, "formation_energy_eV_per_atom": -0.131, "structure_is_from": "the Materials Project"}], "energy_above_that_mixture_meV_per_atom": 46}, "structure": {"cell": {"a": 4.875, "c": 28.958}, "sites": [["Sr", "3a", 0, 0, 0], ["Ca", "6c", 0, 0, 0.1308], ["Mg", "6c", 0, 0, 0.4095], ["Ga", "6c", 0, 0, 0.25]], "relaxed_in": "r²SCAN", "before_relaxation": {"source": "a calculated one from the Alexandria database", "space_group": "R-3m", "cell": {"a": 4.893, "c": 29.043}, "sites": [["Sr", "3a", 0, 0, 0], ["Ca", "6c", 0, 0, 0.1308], ["Mg", "6c", 0, 0, 0.4085], ["Ga", "6c", 0, 0, 0.251]]}}, "notes_on_the_results": {"notes": ["No moments survive from a start with parallel spins."]}, "run_times": {"relaxation_and_ground_state": ["The learned potential PET-MAD, first guess at the structure, which DFT may not use (7 atoms): 15 s on 4 vCPUs (AMD EPYC).", "r²SCAN single point, 4 runs (7 atoms): from 8 s (196 k-points, light settings) to 20 s (50 k-points, spin-polarised) on 4 vCPUs, summing to 49 s.", "r²SCAN relaxation (7 atoms, 242 k-points, 6 steps): 14 s on 4 vCPUs (AMD EPYC).", "r²SCAN single point with band energies (7 atoms, 256 k-points, bands at 150 k-points): 8 s on 16 vCPUs (AMD EPYC).", "Together these used 7.3 vCPU-minutes."]}}